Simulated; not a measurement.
{"formula": "CrPd7Cu4", "space_group": "C2/m", "property": "altermagnetism and spin splitting", "method": {"name": "r²SCAN", "program": "dft", "known_error": "Its classing of a given order agreed with a second analysis for all 137 antiferromagnets in our tests, so it is as sure as the calculated order and structure."}, "notes": ["In the calculated order, spins are opposed in all of the Cr–Cr pairs at 4.23 Å and in none at 4.36 Å. The real crystal's pattern can be another.", "The remaining notes are on the crystal's structure and ground state.", "r²SCAN puts the magnetic metals Cr, Fe and Co too low in energy beside many of their compounds, so one that has been made can seem unstable, most of all where that element is among its competing phases.", "r²SCAN can give a metal moments that are too large, or that the real one lacks, and can choose the wrong order."], "values": {"is_altermagnet": false, "largest_spin_moment_within_a_sphere_μB": 3.12}, "structure": {"cell": {"a": 7.25, "b": 4.359, "c": 10.512, "beta": 93.19}, "sites": [["Cr", "2a", 0, 0, 0], ["Pd", "2c", 0, 0, 0.5], ["Pd", "4i", 0.0006, 0, 0.2409], ["Pd", "4i", 0.3328, 0, 0.9166], ["Pd", "4i", 0.3358, 0, 0.6518], ["Cu", "4i", 0.3308, 0, 0.4077], ["Cu", "4i", 0.3349, 0, 0.1694]], "relaxed_in": "r²SCAN", "starting_structure": "a calculated one from the Alexandria database"}, "ground_state": {"method": "r²SCAN", "program": "dft", "energy_above_hull_meV_per_atom": 58, "magnetic_order": "antiferromagnetic"}, "notes_on_the_results": {"notes": ["It isn't an altermagnet, since a translation takes one spin's atoms to the other's, which makes the two spins' bands the same at every k-point. None of the orders that were searched is one.", "The remaining notes are on the crystal's structure and ground state.", "The crystal's relaxation began in space group P-3m1 with 12 atoms in the primitive cell, and didn't keep that symmetry."]}}